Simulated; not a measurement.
{"film": "amorphous In–Ga–Zn oxide (In:Ga:Zn = 4:1:1)", "atoms_in_a_cell": {"In": 48, "Ga": 12, "Zn": 12, "O": 102}, "method": "Plane-wave PAW calculations in our DFT code, on periodic amorphous cells of about 72 metal atoms, which a learned potential quenched and r²SCAN relaxed. The other methods are single points there, and the nuclei are at rest. DD-PBE0 has 1/ε∞ of exact exchange, and HISS is a double range-separated hybrid. DD-RSH-CAM has Thomas and Fermi's range here, counting the d shells, which isn't fitted to ε(q) as the published method's is. In the gaps that share is 0.257 and that range 1.28 Å⁻¹, while for ε∞ DD-PBE0's share is 1.11 over r²SCAN's ε∞ of the cell. The structures are from the one k-point (¼, ¼, ¼), and the levels and masses from a 2×2×2 mesh that includes Γ. Permittivities are by perturbation theory, with the field on a shifted 2×2×2 mesh. The middle of the smooth cutoff is at 540 eV, or 510 in the hybrids and 570 in TASK, and the ageing's trials were at 330.", "film's_making": "The film is modelled by 7 cubic, periodic and stoichiometric cells of 174 atoms, with no surface and no hydrogen of their own. A learned potential cooled each from a melt, at 10 K/ps from 1,900 to 700 K, at no pressure. 1 more of this film's cells was dropped for beginning to crystallise. r²SCAN relaxed the cells to zero pressure, though a cube keeps a shear stress of about 1 GPa, and aged them: it put a vacancy (neutral, and +2) or a proton at each O, or a hydride beside each metal atom, relaxed, undid that and relaxed again, and kept any form that was over 0.04 eV lower with no O–O or metal–metal bond. A wider search can still find lower ones. A sputtered or ALD film isn't made so, and its structure may differ.", "definitions": "The gap is from the highest filled level to the lowest empty one. The former is a localised tail state, so it isn't a Tauc gap. An edge's zero is the electrostatic potential within 0.5 Å of the O nuclei, less the free atom's, as a mean. It depends on the PAW datasets, so only changes between films in one method mean anything. Those aren't band offsets, since the zero moves with O's neighbours, as a core level does. The mass is the mean of three at the conduction band's minimum, with no carriers. The ions' part is harmonic and at fixed strain, and one soft mode can raise it greatly, so a film's is its cells' median. A metal atom is bonded to each O within 2.65 Å for In, 2.4 for Ga and 2.5 for Zn. The number of atoms that a state is spread over is the inverse of the sum of their shares' squares. Bragg strength is the mean of the three largest |⟨exp(ik·r)⟩|², and crystal-like atoms are counted by Steinhardt's q₆, each for the more ordered of the cations and the anions. A cell that passed 0.35 or 25% was dropped.", "known_errors": "In one cell of InGaZnO₄, Γ alone gave gaps within 0.05 eV (1.1%) of this mesh's in r²SCAN, TASK, HSE06, PBE0, DD-RSH-CAM and G₀W₀, and finer meshes raised r²SCAN's ε∞ by 0.4%. G₀W₀'s gap there, at Γ, was 21% wider from HSE06 than from r²SCAN. Before any ageing, eight cells of InGaZnO₄ that were three times as large had mean gaps at Γ 11 ± 4% narrower in r²SCAN and 7 ± 2% in HSE06 than eight of this size (with standard errors). So the gap isn't converged in size, probably since a larger cell holds a deeper tail state. In r²SCAN those cells were 1.3 ± 0.8% denser, and their mean bonds 0.1 to 0.2% longer. For ten cells drawn at random across the films, r²SCAN in VASP (at 600 eV, with its own PAW datasets) gave gaps at Γ 1.2 to 2.7% narrower than our DFT code's, and pressures of 0.8 to 1.1 GPa, which our DFT code's stiffnesses turn into 0.8 to 1.2% more volume. With harder datasets, at 750 eV and Γ alone, one of them had −0.6 GPa.", "lab_check": "Against measured films, r²SCAN's densities of InGaZnO₄, In₂O₃ and Ga₂O₃ were 2.3% off and the peaks of six bond lengths 0.9% (root mean squares), within our bars of 5 and 2%. Ten measured gaps, of eight compositions from In:Ga:Zn 1:0:1 to Ga₂O₃, were compared with the nearest of ours. On average HSE06's were 21% too narrow, which misses our bar of 15%, r²SCAN's 56%, TASK's 25% and those of G₀W₀ on r²SCAN 6%, while HISS's were 8% too wide, DD-PBE0's 9% and DD-RSH-CAM's 34%. A measured gap is an extrapolated onset, which leaves out the tail states that set these. HSE06's changes with composition were off by 18% of the measured changes (0.14 eV), within our bar of 50%. With no bar set, for InGaZnO₄ and Ga₂O₃ the root of DD-PBE0's ε∞ was 3 to 5% under the refractive index at 620 to 980 nm, and that ε∞ with the ions' part was 1 and 10% over the static permittivity. The masses and edges weren't checked.", "cell": 6, "structure_in_r²SCAN": {"cube's_side_Å": 13.1748, "positions_Å": ["In 5.590 8.141 2.568", "In 5.260 6.625 5.751", "In 8.462 10.252 2.464", "In 9.636 9.589 7.332", "In 8.827 6.878 2.797", "In 11.410 12.680 11.454", "In 11.544 2.868 1.976", "In 9.864 6.511 10.454", "In 1.136 6.467 10.595", "In 2.920 6.606 3.099", "In 12.624 4.214 4.677", "In 7.630 8.701 5.082", "In 9.915 9.828 10.761", "In 3.849 4.629 10.711", "In 11.894 1.616 8.708", "In 8.889 4.804 0.196", "In 6.526 10.771 7.431", "In 10.116 2.430 6.195", "In 1.679 12.008 4.247", "In 1.341 1.969 2.753", "In 8.659 8.130 13.069", "In 12.302 11.958 7.169", "In 11.299 3.345 11.533", "In 12.436 8.321 8.382", "In 11.667 4.952 7.840", "In 5.314 11.431 3.979", "In 6.450 6.321 10.928", "In 11.100 7.524 4.976", "In 8.119 12.629 12.022", "In 0.638 9.584 11.830", "In 7.662 4.343 8.552", "In 1.371 3.653 8.963", "In 2.895 3.724 5.076", "In 6.285 4.862 3.324", "In 11.660 12.361 3.305", "In 6.197 9.954 10.750", "In 1.492 6.106 6.656", "In 3.552 12.695 6.610", "In 6.792 0.937 6.347", "In 6.531 2.655 11.348", "In 7.940 0.198 3.243", "In 3.704 9.143 6.172", "In 1.376 13.165 9.668", "In 1.140 4.096 0.106", "In 7.266 7.619 8.064", "In 5.581 12.444 0.683", "In 4.591 4.710 0.624", "In 0.274 9.524 5.655", "Ga 0.547 1.588 6.355", "Ga 0.205 9.142 2.385", "Ga 11.374 10.074 0.494", "Ga 1.958 10.461 8.750", "Ga 4.610 1.320 3.682", "Ga 6.701 2.266 1.221", "Ga 1.360 6.930 0.551", "Ga 3.045 10.105 1.559", "Ga 0.885 1.316 12.615", "Ga 9.104 1.759 9.853", "Ga 6.095 13.168 9.275", "Ga 3.923 7.653 8.822", "Zn 0.696 11.945 1.066", "Zn 9.124 12.147 5.564", "Zn 3.811 1.356 11.760", "Zn 11.515 6.848 13.096", "Zn 3.934 7.968 12.506", "Zn 8.641 5.569 5.887", "Zn 4.786 2.359 8.501", "Zn 9.247 12.505 8.588", "Zn 8.966 3.585 3.449", "Zn 6.129 3.696 5.982", "Zn 3.299 11.194 11.829", "Zn 9.668 1.176 0.931", "O 6.591 2.761 7.638", "O 4.771 6.175 12.240", "O 9.336 8.741 3.749", "O 12.062 0.750 6.645", "O 0.018 5.926 12.947", "O 7.655 4.072 4.801", "O 8.098 6.257 9.430", "O 3.321 9.332 8.326", "O 12.654 8.683 0.607", "O 4.086 7.941 4.350", "O 1.887 5.512 4.524", "O 3.772 12.863 4.327", "O 10.701 1.482 10.792", "O 8.150 10.495 6.031", "O 4.396 3.222 12.251", "O 0.887 8.015 6.981", "O 3.201 2.479 3.464", "O 4.435 11.207 2.043", "O 5.663 7.784 9.543", "O 9.894 6.001 4.389", "O 6.787 12.646 4.792", "O 12.806 2.718 12.774", "O 3.616 7.019 7.040", "O 0.756 13.128 2.704", "O 12.465 12.872 9.485", "O 0.264 8.290 10.212", "O 4.835 11.012 6.141", "O 13.147 12.943 12.698", "O 0.301 10.413 7.851", "O 0.775 2.569 4.790", "O 1.921 2.151 0.728", "O 0.565 5.596 8.626", "O 4.336 9.572 11.564", "O 9.818 1.355 8.206", "O 10.191 3.084 0.421", "O 9.467 4.273 7.232", "O 1.690 0.195 5.924", "O 11.093 6.657 8.794", "O 9.596 11.928 3.646", "O 6.770 1.008 12.986", "O 8.455 3.376 10.288", "O 1.639 10.348 2.772", "O 2.590 12.165 8.374", "O 5.489 3.433 2.029", "O 12.603 8.605 3.949", "O 10.254 11.688 7.138", "O 9.947 6.651 1.030", "O 6.505 9.763 3.615", "O 5.018 0.565 7.659", "O 0.121 3.773 2.451", "O 9.900 12.901 12.967", "O 1.952 4.055 6.851", "O 10.486 8.013 11.766", "O 1.690 4.497 11.182", "O 1.950 7.830 12.259", "O 6.550 11.406 12.250", "O 11.786 10.582 11.919", "O 1.907 1.350 11.084", "O 5.661 11.377 9.322", "O 7.845 9.583 8.618", "O 5.951 8.541 6.559", "O 12.741 11.545 4.979", "O 8.327 1.978 2.238", "O 11.471 8.928 6.440", "O 5.361 2.012 5.200", "O 2.183 10.411 5.561", "O 8.794 1.042 5.409", "O 4.863 6.102 2.285", "O 8.035 6.331 12.184", "O 10.553 5.187 11.870", "O 3.914 8.494 1.309", "O 6.776 5.695 7.014", "O 4.781 4.753 4.973", "O 2.522 5.417 1.002", "O 9.586 11.883 10.424", "O 5.747 0.804 2.338", "O 8.822 7.660 6.543", "O 7.681 0.691 10.324", "O 0.881 1.714 8.253", "O 12.019 3.249 6.664", "O 3.897 12.824 12.623", "O 1.345 7.624 2.208", "O 7.445 12.732 7.853", "O 9.616 9.859 0.734", "O 6.819 6.903 4.126", "O 11.179 0.870 2.219", "O 8.000 9.083 11.319", "O 12.280 10.917 1.878", "O 3.390 3.373 9.149", "O 8.155 4.940 2.229", "O 5.954 4.447 10.101", "O 5.198 1.359 10.244", "O 7.486 8.217 1.620", "O 7.156 3.638 13.077", "O 1.910 10.640 0.131", "O 3.120 6.474 9.897", "O 12.415 5.897 5.875", "O 10.795 3.241 4.010", "O 7.428 11.923 1.811", "O 12.159 3.525 9.541", "O 10.825 9.487 9.013", "O 1.676 10.989 10.542"], "greatest_shear_stress_from_being_held_cubic_GPa": 1.2}, "network_in_r²SCAN": {"percent_of_atoms_by_their_number_of_bonds": {"In": {"4": 2, "5": 38, "6": 56, "7": 4}, "Ga": {"4": 67, "5": 33}, "Zn": {"4": 75, "5": 25}, "O": {"3": 38, "4": 58, "5": 4}}, "bonds'_quartiles_Å": {"In–O": [2.107, 2.165, 2.248], "Ga–O": [1.841, 1.87, 1.914], "Zn–O": [1.964, 2.009, 2.053]}, "percent_of_linked_polyhedra_that_share": {"a corner": 71, "an edge": 28, "a face": 1}, "radius_of_a_cell's_widest_void_to_the_nuclei_Å": 2.7, "Bragg_strength": 0.17, "percent_of_crystal-like_atoms": 7, "mean_Bader_charges_e": {"In": 1.93, "Ga": 1.93, "Zn": 1.31, "O": -1.29}}, "edge_states_in_HSE06": {"highest_filled": {"atoms_that_it_is_spread_over": 4, "percent_on": {"In": 2, "Ga": 0, "Zn": 5, "O": 92}}, "lowest_empty": {"atoms_that_it_is_spread_over": 155, "percent_on": {"In": 36, "Ga": 5, "Zn": 6, "O": 52}}}, "warnings_on_these_values": ["permittivities: soft_polar_mode"], "values": {"gap, in eV": {"r²SCAN": 1.11, "TASK": 2.03, "HSE06": 2.15, "HISS": 3.1, "DD-PBE0": 2.91, "DD-RSH-CAM": 3.66, "G₀W₀ on r²SCAN": 2.42}, "valence edge against a reference at the O atoms, in eV": {"r²SCAN": -10.23, "TASK": -10.74, "HSE06": -11.0, "HISS": -12.06, "DD-PBE0": -11.47, "DD-RSH-CAM": -12.24}, "conduction edge against a reference at the O atoms, in eV": {"r²SCAN": -9.11, "TASK": -8.71, "HSE06": -8.85, "HISS": -8.96, "DD-PBE0": -8.56, "DD-RSH-CAM": -8.58}, "electron's effective mass, in m₀": {"r²SCAN": 0.213, "TASK": 0.266, "HSE06": 0.237}, "optical permittivity ε∞": {"r²SCAN": 4.29, "DD-PBE0": 3.88}, "ions' part of the static permittivity": {"r²SCAN": 11.8}, "density, in g/cm³": {"r²SCAN": 6.36}, "mean In–O bond, in Å": {"r²SCAN": 2.192}, "mean Ga–O bond, in Å": {"r²SCAN": 1.896}, "mean Zn–O bond, in Å": {"r²SCAN": 2.024}, "mean number of bonds of In": {"r²SCAN": 5.62}, "mean number of bonds of Ga": {"r²SCAN": 4.33}, "mean number of bonds of Zn": {"r²SCAN": 4.25}, "mean number of bonds of O": {"r²SCAN": 3.66}}, "ageing_in_r²SCAN": {"trials": 378, "of_which_lowered_the_cell": 0, "lower_forms_taken": 0, "each_cell's_fall_in_energy_eV": [0.0], "like_trials_afterwards_at_random_sites": 24, "falls_of_over_0.04_eV_in_those": []}, "note_on_the_runs": "A run of the ageing, or of its test, holds dozens to hundreds of relaxations, of which only the longest gives the steps and atoms below. A figure in a warning there is one run's.", "run_times": ["anneals by molecular dynamics, and relaxations with a learned potential, and not DFT, 7 runs (174 atoms): 132 to 1,214 s each on one shared H100.", "r²SCAN relaxation of the atoms and the volume, in our DFT code (174 atoms): 11 s on one H200.", "r²SCAN relaxations that age the cell, in our DFT code, 2 runs (175 atoms): 258 to 1,214 s each on one H200.", "permittivities by perturbation theory, in r²SCAN and then DD-PBE0, in our DFT code (174 atoms): 203 s on one H200.", "single points in r²SCAN, TASK, HSE06, HISS, DD-PBE0, DD-RSH-CAM, with the search for lower states, in our DFT code (174 atoms): 218 s on one H200.", "G₀W₀ on r²SCAN, in our DFT code (174 atoms): 46 s on one H200.", "effective masses by perturbation theory, in r²SCAN, TASK and HSE06, in our DFT code (174 atoms): 31 s on one H200.", "r²SCAN relaxations that test the cell's ageing, in our DFT code (173 atoms): 96 s on one H200."]}